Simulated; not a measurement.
{"formula": "ZnSnN2", "space_group": "Pna2_1", "property": "elastic stiffness", "method": {"name": "r²SCAN, from the stresses under strains of about 1% with the atoms relaxed, at 0 K", "program": "dft", "known_error": "In our tests of r²SCAN on semiconductors and insulators without moments, the bulk modulus was typically 6% from the measured one (167 crystals), and the shear modulus 4%, mostly too high (57)."}, "notes": ["The constants are the independent ones, in Voigt's notation, with x along a and y in the plane of a and b.", "The first three moduli are a polycrystal's, as Hill's means of Reuss's and Voigt's bounds, and they give the sound speeds and the Debye temperature. The hydrostatic bulk modulus is a single crystal's, in the limit of zero pressure. The minimum conductivity is Cahill's estimate of what vibrations alone would carry in the same solid fully disordered, at high temperature, and isn't the crystal's.", "An elastically stable crystal can still have unstable vibrations.", "The values leave out spin–orbit coupling."], "structure": {"cell": {"a": 5.847, "b": 6.733, "c": 5.474}, "sites": [["Zn", "4a", 0.0827, 0.125, 0], ["Sn", "4a", 0.088, 0.6249, 0.0004], ["N", "4a", 0.08, 0.1243, 0.3749], ["N", "4a", 0.0825, 0.6256, 0.3795]], "relaxed_in": "r²SCAN", "starting_structure": "a calculated one from the Materials Project"}, "values": {"bulk_modulus_GPa": 151, "shear_modulus_GPa": 70.3, "young_modulus_GPa": 183, "poisson_ratio": 0.3, "elastically_stable": true, "elastic_constants_GPa": {"C11": 259, "C12": 112, "C13": 89.7, "C22": 247, "C23": 87.4, "C33": 276, "C44": 62.1, "C55": 59.4, "C66": 69.9}, "density_g_per_cm3": 6.54, "hydrostatic_bulk_modulus_GPa": 151, "bulk_modulus_bounds_GPa": [151, 151], "shear_modulus_bounds_GPa": [69.4, 71.2], "universal_anisotropy_index": 0.13, "bulk_over_shear_modulus": 2.15, "young_moduli_along_x_y_z_GPa": [198, 189, 233], "linear_compressibilities_along_x_y_z_per_TPa": [2.09, 2.33, 2.2], "longitudinal_sound_speed_km_per_s": 6.12, "transverse_sound_speed_km_per_s": 3.28, "mean_sound_speed_km_per_s": 3.66, "debye_temperature_K": 458, "minimum_lattice_thermal_conductivity_W_per_m_K": 1.2}, "ground_state": {"method": "r²SCAN", "program": "dft", "energy_above_hull_meV_per_atom": 0, "magnetic_order": "none"}, "notes_on_the_results": {"notes": ["The remaining notes are on the crystal's structure and ground state.", "At its size, the gap in r²SCAN is typically 20 to 40% too narrow, by our tests, and can be under half the real one."]}, "run_times": {"this_property": ["r²SCAN relaxation in a fixed cell for the elastic constants, 5 runs (16 atoms, 240 k-points): from 28 s to 45 s (both of those: 4 steps) on 16 vCPUs, summing to 3.0 min.", "r²SCAN relaxation in a fixed cell for the elastic constants (16 atoms, 240 k-points, 5 steps): 5 s on one H100 GPU.", "Together these used 48 vCPU-minutes and 5 s of an H100."]}}